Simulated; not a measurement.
{"material": "PtIn₂", "family": "alloyed compounds of solder joints and wire bonds", "design": {"compound": "PtIn2", "pad_additive": "none", "pad_percent": 30, "solder_additive": "none", "solder_percent": 20}, "formula": "PtIn2", "started_from": "a measured structure of the plain compound (source paper unknown; Crystallography Open Database 9009697)", "space_group_of_that_start": "Fm-3m", "method": "r²SCAN, at 0 K, with the cell and atoms relaxed and without spin–orbit coupling", "check_against_measurements": {"summary": "For plain compounds the change of volume passed its check against diffraction, where differences between two missed by 1.6 percentage points (root mean square, 106 crystals), or 2.1 for those of Fe and Co (19). So did an additive's effect on it in alloys without Fe or Co, missing by 0.8 in 10 series. The heat was compared with calorimetry on 52 crystals, and on 11 additions, whose effects it missed by 3.7 kJ for each mole of atoms, against a bar of 2.5, and the energy above rivals is unchecked.", "properties": {"change of volume": {"bar": "missed, with an error in an additive's effect of 1.01 percentage points in alloys with Fe or Co, the only ones that missed, against a bar of 1 and 1.7 for predicting no change", "least_change_taken_as_resolved": "2.2 percentage points"}, "heat of reaction": {"bar": "missed, with an error in a change of 11 kJ for each mole of atoms, against a bar of 8 and 27 for predicting no change", "least_change_taken_as_resolved": "11.1 kJ/mol of atoms"}}}, "warnings": "The compound is in the lowest of the ordered structures that were tried, which isn't always the one that is known, and it may form only when hot or under pressure. Most measured compounds of Cu, Ni, Fe and Co give out more heat than is calculated, so a positive heat needn't mean that one doesn't form. The rivals are the elements and a list of binary compounds, calculated in the same way, with no solid solutions or ternary compounds. Phonons aren't tested.", "volume_change_on_forming_from_the_solid_elements_percent": -3.24, "heat_of_formation_kJ_per_mole_of_atoms": -58.66, "energy_above_its_rivals_kJ_per_mole_of_atoms": -4.84, "rivals_lowest_mixture_by_shares_of_the_atoms": {"Pt2In3": 0.333, "Pt3In7": 0.667}, "largest_move_of_an_atom_on_relaxing_angstrom": 0.0, "largest_strain_of_the_cells_shape_percent": 0.0, "passes_the_test_of_stability": true, "test_of_stability": "On relaxing, no atom moves by over 0.6 Å and the cell's shape strains by at most 12%. The crystal also lies at most 5 kJ for each mole of atoms above its rivals, or, if the compound without additives already lies above its own rivals, at most 5 kJ more than that.", "volume_cubic_angstrom_per_atom": 21.88, "density_g_per_cm3": 10.745, "structure_before_relaxing": {"cell_angstrom": [[0.0, 3.182, 3.182], [3.182, 0.0, 3.182], [3.182, 3.182, 0.0]], "symbols": ["Pt", "In", "In"], "fractional_positions": [[0.0, 0.0, -0.0], [0.25, 0.25, 0.25], [0.75, 0.75, 0.75]]}, "structure_after_relaxing": {"cell_angstrom": [[0.0, 3.2017, 3.2017], [3.2017, -0.0, 3.2017], [3.2017, 3.2017, -0.0]], "symbols": ["Pt", "In", "In"], "fractional_positions": [[0.0, 0.0, -0.0], [0.25, 0.25, 0.25], [0.75, 0.75, 0.75]]}, "unused_percentage": "Where the design's additive is \"none\", nothing is added, and the percentage beside it has no effect.", "run_times": ["r²SCAN relaxation of the cell, 2 runs (3 atoms): 10 to 21 s each on 4 vCPUs (Intel Xeon).", "r²SCAN bands in the DFT code (3 atoms): 7 s on 16 vCPUs (AMD EPYC)."]}